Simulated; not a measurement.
{"material": "amorphous Si₉₅Y₅ oxynitride with 24% N", "family": "silicate, aluminate and oxynitride glasses", "design": {"Al": 0, "Mg": 0, "Sr": 0, "La": 0, "Y": 5, "Sc": 0, "Ta": 0, "Ti": 0, "nitrogen": 24}, "nominal_atomic_percent": {"Si": 34.38, "Y": 1.81, "O": 48.5, "N": 15.31}, "method": "A learned potential (a NEP fitted to r²SCAN) cooled 16 melts of about 400 atoms from 4232 K at 7 K/ps in LAMMPS. Anions were kept from pairing in the melts, and any percentage of N in the name is of the anions. The densities and neighbours are the potential's, at 300 K, over the 16 that stayed amorphous. The mean coordination counts the anions around a cation, which lie within 2.1 Å of Si and 3 Å of Y, or 0.1 Å more for nitrogen. The neighbours are counted in the same way. The rest are means over small cells, which the potential quenched faster. r²SCAN in the DFT code relaxed the atoms without spin, in a cell whose volume the potential had set, and HSE06 was run on the result. A gap lies between a cell's highest filled and lowest empty levels at Γ, so tail and defect states count. The formation energy is from the elements' crystals and O₂ and N₂ molecules, with no correction. The quench is many orders of magnitude faster than any real melt's, and the glass has no hydrogen or pores, so a deposited film may be denser or lighter. This composition may crystallise, unmix or lose nitrogen when it is really melted.", "check_against_measurements": {"summary": "This method's density was compared with 56 measurements on bulk silicate, aluminate and oxynitride glasses, of which 23 were new after the potential's last refit. It was 4% low on average and 11% low at worst, in the only glass with Ta, and a change between two glasses was off by 3.7% (root mean square). Only one glass had Ti, and every one with nitrogen also had Mg, Sr, Sc, Y or La. The number density is the same quantity over the known mean mass, so it has the same errors. No deposited film was compared, and nor was any gap, formation energy or coordination number.", "properties": {"density": {"bar": "met", "least_change_taken_as_resolved": "8%"}, "number density": {"bar": "met", "least_change_taken_as_resolved": "8%"}}}, "density_g_per_cm3": {"mean": 2.614, "standard_error": 0.011}, "atoms_per_nm3": {"mean": 74.382, "standard_error": 0.307}, "mean_coordination": {"mean": 4.094, "standard_error": 0.007}, "formation_energy_ev_per_atom": {"mean": -2.422, "standard_error": 0.011}, "r2scan_gap_ev": {"mean": 3.883, "standard_error": 0.358}, "hse06_gap_ev": {"mean": 4.841, "standard_error": 0.37}, "each_glass_density_g_per_cm3": [2.582, 2.685, 2.541, 2.588, 2.632, 2.592, 2.63, 2.694, 2.626, 2.599, 2.58, 2.594, 2.584, 2.582, 2.694, 2.617], "neighbours": {"Si": {"O": {"number": 2.743, "distance_angstrom": 1.634}, "N": {"number": 1.255, "distance_angstrom": 1.735}}, "Y": {"O": {"number": 4.226, "distance_angstrom": 2.403}, "N": {"number": 1.696, "distance_angstrom": 2.451}}}, "small_cells": {"asked": 6, "relaxed": 6, "with_hse06": 6, "whose_relaxation_ended_early": 0, "with_crystalline_order": 0}, "run_times": ["a learned potential's quench at 7 K/ps in LAMMPS, 4 melts to a run, 4 runs (398 atoms): 3,348 to 3,700 s each on 4 vCPUs (Intel Xeon).", "a learned potential's quench of 6 small cells in LAMMPS (80 atoms): 256 s on 4 vCPUs (AMD EPYC).", "r²SCAN relaxation, 6 runs (80 to 83 atoms): 33 to 58 s each on 16 vCPUs (Intel Xeon).", "r²SCAN single point, 6 runs (80 to 83 atoms): 5 to 13 s each on 16 vCPUs (AMD EPYC, Intel Xeon).", "HSE06 single point, 6 runs (80 to 83 atoms): 18 to 51 s each on 16 vCPUs (Intel Xeon)."]}